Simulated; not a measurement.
{"formula": "Mn2Ti3W(PO4)6", "space_group": "R3", "property": "band gap and magnetic moments under pressure", "method": {"name": "r²SCAN+U (U = 1.7 eV on Mn, 1.4 eV on Ti and 3 eV on W), from cells of slightly less and more volume with the shape and atoms relaxed, at 0 K", "program": "dft", "known_error": "In our tests of r²SCAN on nine mostly stiff crystals without moments, the gap's dE/d ln V was on average 1.0 eV from the measured one and its dE/dP 7 meV per GPa, though a soft crystal's error per GPa can be many times that, and those tests say nothing of a magnet's slopes."}, "notes": ["The slopes leave out spin–orbit coupling, which can change them.", "The remaining notes are on the crystal's structure and ground state.", "The gap in r²SCAN+U may be too narrow, but a U on Mo or W can also open a gap in a crystal that is really a metal.", "The magnetic orders were compared without spin–orbit coupling, which is strong on W, and can change which is lowest.", "r²SCAN+U can choose the wrong magnetic order, or give one to a crystal that really has none."], "caution": "Some of these results are doubtful; see the notes after them.", "values": {"gap_slope_with_pressure_meV_per_GPa": null, "gap_slope_with_log_volume_eV": null, "least_direct_gap_slope_with_log_volume_eV": null, "log_moment_slope_with_log_volume": 0.11, "hydrostatic_bulk_modulus_GPa": 127}, "structure": {"cell": {"a": 8.655, "c": 21.036}, "sites": [["Mn", "3a", 0, 0, 0.0006], ["Mn", "3a", 0, 0, 0.4969], ["Ti", "3a", 0, 0, 0.1407], ["Ti", "3a", 0, 0, 0.3503], ["Ti", "3a", 0, 0, 0.645], ["W", "3a", 0, 0, 0.8589], ["P", "9b", 0.0071, 0.2964, 0.2473], ["P", "9b", 0.0397, 0.6707, 0.4149], ["O", "9b", 0.0026, 0.2032, 0.186], ["O", "9b", 0.0224, 0.1959, 0.305], ["O", "9b", 0.0072, 0.8314, 0.4151], ["O", "9b", 0.0245, 0.1959, 0.9257], ["O", "9b", 0.1349, 0.6828, 0.476], ["O", "9b", 0.1519, 0.6763, 0.3568], ["O", "9b", 0.1672, 0.6921, 0.741], ["O", "9b", 0.1708, 0.4872, 0.2443]], "relaxed_in": "r²SCAN+U (U = 1.7 eV on Mn, 1.4 eV on Ti and 3 eV on W)", "starting_structure": "a calculated one from the Materials Project"}, "ground_state": {"method": "r²SCAN+U", "program": "dft", "energy_above_hull_meV_per_atom": 15, "band_gap_eV": 0.93, "band_gap_with_spin_orbit_eV": 0.93, "magnetic_order": "ferrimagnetic", "kind_of_order_is_decided_in_this_method": false}, "notes_on_the_results": {"notes": ["With 2% less and more volume (steps of 0.02 in ln V), and the shape and atoms relaxed, in the same magnetic order, the pressure changes by +2.59 and −2.51 GPa, which is a bulk modulus of 127 GPa. Each 1% of volume changes a by 0.27% and c by 0.46%.", "The r²SCAN+U gap changes by −4 meV when squeezed and by +23 meV when stretched. Those make no single slope. The squeezed side alone gives a dE/d ln V of 0.18 eV and the stretched side 1.13, and neither counts as a result.", "The least direct gap changes by −4 meV when squeezed and by +23 meV when stretched. Those make no single slope. The squeezed side alone gives a dE/d ln V of 0.18 eV and the stretched side 1.13, and neither counts as a result.", "The integral of the spin density's size, which is 0.39 μB per atom, changes by −0.21% when squeezed and by +0.21% when stretched, so d ln m/d ln V is 0.11. The net moment doesn't change.", "The remaining notes are on the crystal's structure and ground state.", "The lowest calculated mixture of competing phases rests on the fitted energy of W, with which that metal's compounds are usually off by 0.1 eV for each of its atoms, and seldom by over 0.3. Alloys and other metal-rich compounds of W are left out in r²SCAN+U, and one of them might lower the mixture.", "The magnetic order is undecided, since the lowest states are too close to rank with confidence."]}, "run_times": {"this_property": ["r²SCAN+U relaxation in a fixed cell, 5 runs (36 atoms, 98 k-points, spin-polarised): from 60 s (2 steps) to 2.9 min (9 steps) on 16 vCPUs (AMD EPYC), summing to 11 min.", "r²SCAN+U single point with band energies, 3 runs (36 atoms, 98 k-points, bands at 31 k-points, spin-polarised): 50 to 52 s each on 16 vCPUs (AMD EPYC), summing to 2.5 min.", "Together these used 3.6 vCPU-hours."]}}